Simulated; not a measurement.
{"formula": "ScHf2TiP4", "space_group": "P2/m", "property": "orbital make-up of the electronic states", "method": {"name": "r²SCAN, with Löwdin's projections of the states", "program": "our DFT code", "known_error": "In our tests on 61 crystals, our DFT code and VASP agreed within 0.05 eV on a centre and 1 point on a share nine times in ten, but another choice of orbitals often changes a share by 10 to 60% of itself, and typically moves a centre by 0.1 eV, or by 0.3 for an early metal's d and 0.7 for a metal's p."}, "notes": ["Our DFT code projects the states on free atoms' orbitals, made orthogonal by Löwdin's method, and our own script averages over energy, so counts and shares are approximate.", "A shell's centre is the mean energy of the middle 80% of its filled states, over all its element's atoms, and its marks are the means around their 10% and 90% points. Its count includes its share of the bonds, so a formally empty shell has one too.", "Energies are from the Fermi level, and states are counted down to −17 eV. A shell may have gaps between its marks, so its centre is a mean and needn't be a level. Weight in a distant band can pull a mark far out, and the centre too.", "Densities of states are of both spins, and are converged to about 5%, except beside narrow peaks and in dips. Those at the Fermi level are averaged over about 0.1 eV, so beside a steep edge they take in its tail.", "The rest of the states lies in shells that aren't named, such as most elements' outer s, or in no orbital, as between the atoms. Most metals' empty p shells aren't projected on, so their neighbours' counts and shares take in part of that weight.", "The d shell of Sc is wide enough to take in part of the neighbours' states, so its weight in the filled states and at the Fermi level can be too high.", "These states are calculated without spin–orbit coupling, which would split Hf 5d."], "caution": "The crystal's structure or ground state is in some doubt; see the notes after the results.", "values": {"filled_shells": {"Sc 3d": {"electrons_per_atom": 2.0, "centre_eV": -3.47, "lower_mark_eV": null, "upper_mark_eV": -0.7}, "Hf 5d": {"electrons_per_atom": 3.1, "centre_eV": null, "lower_mark_eV": null, "upper_mark_eV": -0.9}, "Ti 3d": {"electrons_per_atom": 2.9, "centre_eV": -2.68, "lower_mark_eV": -6.5, "upper_mark_eV": -0.2}, "P 3p": {"electrons_per_atom": 3.9, "centre_eV": -4.07, "lower_mark_eV": -5.9, "upper_mark_eV": -2.3}}, "states_at_the_fermi_level_per_eV_per_atom": 0.36, "mean_states_per_eV_per_atom_in_ranges_from_the_fermi_level": {"−1.5 to 0 eV": 0.25, "−0.3 to 0 eV": 0.36, "0 to 0.3 eV": 0.51, "0 to 1.5 eV": 0.75}, "shares_at_the_fermi_level_percent": {"Ti 3d": 40, "Hf 5d": 30, "P 3p": 13, "Sc 3d": 11, "the rest": 6}, "states_at_the_fermi_level_per_eV_per_atom_of_its_element": {"Sc 3d": 0.31, "Hf 5d": 0.43, "Ti 3d": 1.16, "P 3p": 0.093}}, "structure": {"cell": {"a": 6.35, "b": 3.674, "c": 6.363, "beta": 109.39}, "sites": [["Sc", "1a", 0, 0, 0], ["Hf", "1e", 0.5, 0.5, 0], ["Hf", "1g", 0.5, 0, 0.5], ["Ti", "1f", 0, 0.5, 0.5], ["P", "2m", 0.2441, 0, 0.7435], ["P", "2n", 0.2476, 0.5, 0.2539]], "relaxed_in": "r²SCAN", "starting_structure": "a calculated one from the Alexandria database"}, "ground_state": {"method": "r²SCAN", "program": "our DFT code", "energy_above_hull_meV_per_atom": 61, "magnetic_order": "antiferromagnetic"}, "notes_on_the_results": {"notes": ["Part of Hf 5d lies far down, among the s bands, which pull its lower mark down to −9.9 eV, and can pull its centre too, which comes out at −4.17 eV, so neither is given as a value.", "Part of Sc 3d lies far down, among the s bands, which pull its lower mark down to −8.6 eV, so that isn't given as a value.", "Within 1.5 eV of the Fermi level the density of states, per eV and atom and averaged over about 0.1 eV, is highest (1.12) at the upper end of that range. Within 1.5 eV of the Fermi level it is lowest (0.11) at the lower end of that range.", "The remaining notes are on the crystal's structure and ground state.", "Only some starts reach its moments, and DFT often gives such a metal moments that the real one lacks, so this one's may not be real."]}, "run_times": {"this_property": ["Our DFT code, r²SCAN single point with density of states, 2 runs (16 atoms, 1,089-point k-mesh for the density of states, spin-polarised): 1.7 min (180 k-points) and 3.3 min (648 k-points) on 16 vCPUs (AMD EPYC)."]}}